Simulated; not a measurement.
{"material": "amorphous Ge₄₇Si₁₃Sb₉Te₃₁", "nominal_atomic_percent": {"Ge": 47.0, "Sb": 9.0, "Si": 13.0, "Te": 31.0}, "how_its_cells_were_made": "A learned potential (a NEP) cooled 6 melts of about 100 atoms (starting temperature 1200 K) at 0.7 K/ps, under 0.3 GPa, and another, PET-MAD, annealed them. VASP, in r²SCAN+rVV10 without spin, then relaxed each glass's atoms and volume at 0 K. The melts were cooled under a load, which was chosen to bring six trial glasses near their measured densities. So fast a quench leaves more disorder than a real glass has, and the composition may really crystallise or unmix.", "cell": "Number 4 of 6. One cell's values scatter about the glass's.", "atoms_in_the_cell": {"Ge": 48, "Sb": 10, "Si": 13, "Te": 32}, "structure": {"method": "A learned potential's quench, last relaxed in r²SCAN+rVV10 by our DFT code.", "cubic_cell_side_angstrom": 14.398, "positions_angstrom": {"Ge": [[4.09, 9.23, 10.13], [8.04, 4.24, 6.71], [0.14, 9.35, 9.46], [11.39, 5.59, 5.07], [2.09, 4.08, 6.66], [3.08, 8.5, 6.34], [12.85, 9.4, 5.82], [2.28, 1.48, 13.4], [2.94, 2.64, 11.3], [5.25, 8.22, 0.8], [13.53, 5.69, 10.63], [2.23, 6.46, 7.51], [13.83, 14.03, 10.68], [6.61, 6.35, 1.64], [3.34, 11.4, 2.64], [10.34, 1.13, 6.95], [12.58, 1.84, 10.47], [8.28, 14.27, 1.66], [6.37, 11.76, 14.14], [5.85, 6.39, 4.01], [2.59, 12.08, 12.79], [11.22, 12.61, 13.21], [12.79, 7.97, 2.53], [0.99, 7.06, 9.57], [8.94, 8.95, 13.81], [7.31, 10.58, 3.26], [2.01, 10.69, 6.29], [1.87, 7.97, 13.16], [5.06, 9.67, 2.8], [10.4, 7.8, 12.18], [1.54, 11.24, 8.69], [8.88, 8.79, 3.88], [3.5, 12.22, 5.07], [2.88, 7.32, 11.07], [6.54, 9.38, 13.5], [11.26, 9.41, 4.0], [8.28, 11.83, 1.36], [3.97, 7.94, 4.16], [3.64, 4.89, 14.27], [7.74, 5.84, 12.89], [0.93, 13.92, 12.68], [10.23, 0.52, 12.99], [7.86, 0.9, 13.8], [10.55, 2.07, 4.47], [12.17, 9.51, 0.69], [6.25, 9.02, 11.14], [4.06, 12.46, 0.42], [1.07, 10.26, 13.26]], "Sb": [[5.27, 8.82, 7.76], [3.73, 0.92, 9.36], [8.66, 2.83, 9.75], [4.29, 4.99, 11.58], [11.04, 12.03, 3.42], [9.05, 7.37, 1.61], [3.66, 11.86, 10.32], [13.74, 13.13, 4.23], [5.84, 3.8, 1.07], [1.73, 7.48, 2.75]], "Si": [[3.14, 7.14, 0.58], [12.56, 12.06, 11.25], [10.19, 10.87, 0.2], [12.49, 9.55, 8.19], [1.72, 0.56, 7.71], [0.19, 10.72, 4.76], [13.78, 10.1, 11.59], [0.36, 13.29, 8.56], [9.41, 8.38, 10.1], [1.22, 10.15, 2.68], [14.23, 10.77, 0.83], [7.28, 12.43, 4.77], [12.51, 8.62, 12.87]], "Te": [[8.15, 10.57, 10.2], [4.81, 6.04, 8.07], [1.4, 3.57, 0.31], [9.57, 12.54, 5.84], [13.74, 6.92, 5.74], [7.73, 7.25, 5.68], [7.43, 6.76, 10.25], [6.57, 0.16, 3.61], [10.62, 3.84, 7.79], [13.52, 13.24, 0.28], [0.09, 2.39, 7.03], [8.63, 3.82, 4.12], [5.62, 12.26, 6.66], [10.63, 0.94, 2.1], [2.37, 0.17, 5.25], [13.98, 6.54, 13.24], [12.85, 3.54, 4.04], [9.9, 0.37, 10.34], [4.0, 0.64, 0.8], [6.75, 3.29, 12.63], [11.31, 5.66, 2.24], [5.1, 3.84, 4.18], [0.56, 3.4, 10.53], [12.83, 13.33, 6.9], [4.37, 2.87, 7.42], [10.32, 5.23, 12.47], [12.29, 2.11, 13.15], [6.8, 13.43, 12.22], [10.89, 7.57, 8.24], [2.32, 4.12, 4.03], [7.61, 1.53, 7.42], [11.14, 11.46, 9.22]]}}, "density": {"method": "The volume that VASP's r²SCAN+rVV10 gave after the learned potential's quench.", "known_error": "It was about 4% under the measured density in 32 chalcogenide glasses and films.", "g_per_cm3": 5.09}, "thermal_conductivity": {"method": "Calculated by the harmonic theory of Allen and Feldman, in r²SCAN+rVV10 without spin, by our plane-wave PAW DFT code. That relaxed the cell's atoms again at its volume, to 0.003 eV/Å, and found its force constants by perturbation theory, at 300 eV and Γ. They were interpolated to 4×4×4 wavevectors. The long-ranged forces of the Born charges are left out in this cell, where the filled and empty levels at that k-point, which may be a defect's, lie within 0.5 eV, and the levels there are smeared by 0.05 eV. A mode's diffusivity sums its couplings to the others by the heat flux, and we gave that sum's delta function a Gaussian's standard deviation of 0.43 meV, which is four spacings of the lower half of the modes. The modes have Bose–Einstein statistics, and the structure is frozen at every temperature. Anharmonicity, the long free paths of sound waves, any electrons' heat and a film's interfaces are left out.", "known_error": "It usually reads low, and it failed its check on changes. For about 35 chalcogenide glasses and films at room temperature, it gave a median of about 0.75 of the measured value, and 0.6 to 1.15 for eight in ten. Most bulk selenides read about 0.7, as did Ge₂Sb₂Te₅, the best-measured film, while one laboratory's films and two Te-rich glasses mostly read high. It followed the changes among bulk Ge–Ga–Se glasses, but among like tellurides it did worse than assuming none. Other temperatures are unchecked, and many such glasses soften or crystallise below 600 K.", "at_300_k_w_per_m_k": 0.17, "along_x_y_and_z_at_300_k_w_per_m_k": [0.172, 0.162, 0.177], "by_temperature_w_per_m_k": {"100 K": 0.151, "150 K": 0.162, "200 K": 0.167, "250 K": 0.169, "300 K": 0.17, "400 K": 0.172, "500 K": 0.172, "600 K": 0.173}}, "run_times": ["r²SCAN+rVV10 relaxation, perturbation theory and Allen–Feldman sums in our DFT code (103 atoms): 1,059 s on 16 vCPUs (AMD EPYC)."]}